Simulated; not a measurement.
{"film": "amorphous HfSiO₄", "guest": "Zr", "method": "Plane-wave PAW DFT in our DFT code, at Γ, in fixed periodic cells with one added atom of the guest. Many starts were proposed by a learned potential, and r²SCAN found every structure here, with a cutoff of 330 eV, coarse grids and a held total spin. Energies are single points at those structures, with a free spin and the program's search for lower electronic states, in r²SCAN, r²SCAN+rVV10 and PBEsol at 570 eV, and in HSE06 and DD-PBE0 at 510 eV. (The cutoffs are smooth, and the program's warnings quote their upper ends, 10% higher.) Another method may prefer another site, spin or path than r²SCAN's. DD-PBE0 is PBE0 with 1/ε∞ of exact exchange, here 0.33. A full shell with a wide gap was tested for a magnetic state only in r²SCAN. There is no spin–orbit coupling, and no thermal or zero-point term. A cell's highest filled and lowest empty Kohn–Sham levels are given where they lie at the guest, shifted for its images, which can put them outside the gap.", "cells": "The film is modelled by 6 periodic cells, with no surface, which were chosen from 8 for a low energy, a wide gap and few dangling bonds. First the learned potential PET-MAD-S 1.6 quenched them from the melt at a median rate of about 70 K/ps, with springs to keep hot anions from pairing. r²SCAN, in an earlier build of our DFT code, then aged each by keeping whichever of over 100 local disturbances lowered it, and r²SCAN+rVV10 relaxed it to zero stress. This record uses 3 of them.", "check_against_measurements": "We found no measured energy of solution or charge level to check these against. Ten ions' bonds in silica, two silicate glasses and As₂Se₃ were a mean of 3.7% from those in X-ray absorption, and mostly too long, which missed our mark of 3%. The measured ions have compensating charges nearby, which these lack, and six are in a glass of another composition.", "known_errors": "Cells scatter by a median 0.14 eV, and in 10 trials another seed's first search moved the stablest energy by a mean of 0.15 eV (each about 6% of a typical one), and at worst by 0.65 eV. In cells four times as large, 9 energies at charge +1 moved by a mean of 0.02 eV (about 1%), 16 at +2 by 0.10 eV (2%), and 10 at higher charges by 0.25 eV (5%), and at worst by 0.53 eV. About a tenth of charged sites have a potential that is centred away from the guest, and can be further off. VASP's r²SCAN, at the same structures, differed from 21 energies of solution by a mean of 0.04 eV (1.5%). A search twice as hard found a site over 0.1 eV lower for 16 of 81 charges, and ended that much higher for 3. Real films have rarer and deeper sites, and other defects, than a few small cells do, and their density may differ.", "film_alone": {"atoms_in_a_cell": {"Hf": 18, "O": 72, "Si": 18}, "density_g_per_cm3": 5.52, "r²SCAN_permittivity_at_Γ_as_a_median_of_three_cells": {"static": 8.7, "optical": 3.03}, "gap_at_Γ_eV": {"r²SCAN": 4.81, "r²SCAN+rVV10": 4.77, "PBEsol": 4.25, "HSE06": 5.96, "DD-PBE0": 7.52}}, "definitions": "An energy of solution is that of moving one atom from its own crystal (hcp Zr, relaxed in each semilocal method on a dense mesh), or from the vacuum, to the lowest site found in a cell. Any electrons go to or from the middle of that method's gap. A real contact sets another Fermi level, and each eV higher adds the charge × 1 eV, so a negative energy needn't mean that the metal dissolves. A charge is the whole cell's, and needn't be the guest's oxidation state. Its images are corrected by Kumagai and Oba's scheme. Charges from 0 to +4 were tried. A learned potential relaxed over 100 starts in a cell, in its voids and its bonds, and at each charge r²SCAN relaxed the lowest few and some others. In cell 1 r²SCAN also started from low sites found there for Cr, Ta and Co. In cell 2 r²SCAN also started from low sites found there for Pt, Nb and Hf. In cell 3 r²SCAN also started from low sites found there for Ni, W and Mo. The guest replaces no atom, so a slow reaction with the film could end lower. A charge has values only if r²SCAN leaves no loose electron, hole or spin in the film in at least half of the cells, though the film's own bonds may take up or give a pair of electrons. A level under 0 or over the gap lies in a band. Two of the film's atoms count as bonded up to 0.33 Å over their covalent radii's sum, unless both are Si, Ge, B or P and they share two or more N, O or C neighbours. A bond is listed as broken or made only if their distance also changes by over 0.5 Å, and a metal's contacts with metals, Si or Ge aren't listed.", "stablest_charge_at_mid-gap": {"r²SCAN": "+4", "r²SCAN+rVV10": "+4", "PBEsol": "+4", "HSE06": "+4", "DD-PBE0": "+4"}, "its_mean_energy_of_solution_eV": {"from_its_crystal": {"r²SCAN": -2.56, "r²SCAN+rVV10": -2.76, "PBEsol": -2.28}, "from_the_free_atom": {"r²SCAN": -8.23, "r²SCAN+rVV10": -8.72, "PBEsol": -9.07, "HSE06": -8.99, "DD-PBE0": -9.42}}, "references'_moments_μB": {"the_free_atom": 4.0}, "mean_charge_levels_over_the_valence_edge_eV": {"r²SCAN": {"+4/+3": 2.69, "+3/+2": 2.74, "+2/+1": 3.68, "+1/0": 3.93}, "r²SCAN+rVV10": {"+4/+3": 2.67, "+3/+2": 2.72, "+2/+1": 3.67, "+1/0": 3.91}, "PBEsol": {"+4/+2": 2.46, "+2/+1": 3.34, "+1/0": 3.5}, "HSE06": {"+4/+3": 3.44, "+3/+2": 3.61, "+2/+1": 4.51, "+1/0": 4.78}, "DD-PBE0": {"+4/+3": 4.26, "+3/+2": 4.57, "+2/+1": 5.43, "+1/0": 5.74}}, "methods_agree_on": {"the_stablest_charge": true, "the_sign_from_its_crystal": true, "the_sign_from_the_free_atom": true}, "by_charge": {"0": {"mean_from_its_crystal_eV": {"r²SCAN": 0.86, "r²SCAN+rVV10": 0.66, "PBEsol": 1.0}, "mean_from_the_free_atom_eV": {"r²SCAN": -4.81, "r²SCAN+rVV10": -5.29, "PBEsol": -5.79, "HSE06": -4.57, "DD-PBE0": -4.47}, "r²SCAN_lowest_sites": {"cell 1": {"from_its_crystal_eV": 0.73, "film's_bonds_changed": {"broken": {"Hf–O": 5, "Si–O": 2}, "made": {"Hf–O": 5}}, "neighbours_Å": "O 1.99, O 2.01, O 2.21, O 2.23, Si 2.69, O 2.79", "guest's_Bader_charge_e": 2.41, "cell's_moment_μB": 0.0, "guest's_Hirshfeld_moment_μB": 0.02, "lowest_empty_level": {"over_the_film's_valence_edge_eV": 4.8, "share_on_the_guest": 0.35}, "atoms_within_3.6_Å_of_the_guest_xyz": "O 0.39 1.81 -0.73; O -1.15 0.88 1.39; O 1.74 -0.89 -1.02; O 0.21 -2.14 0.56; Si 1.74 0.11 2.06; O -2.53 -1.03 -0.53; O -0.09 -0.43 -3.13; Si -1.36 2.36 2.01; Si 0.14 3.38 -0.39; O -2.30 0.71 -2.42; O 2.83 -1.10 1.58; Si -0.83 -3.14 1.34; Si 2.96 -0.23 -1.90; Hf 2.37 -2.66 0.01"}, "cell 2": {"from_its_crystal_eV": 0.95, "film's_bonds_changed": {"broken": {"Si–O": 1}, "made": {"Hf–O": 1}}, "neighbours_Å": "O 1.96, O 2.11, O 2.33, O 2.42, Si 2.99", "guest's_Bader_charge_e": 1.91, "cell's_moment_μB": 0, "highest_filled_level": {"over_the_film's_valence_edge_eV": 3.46, "share_on_the_guest": 0.41}, "lowest_empty_level": {"over_the_film's_valence_edge_eV": 4.66, "share_on_the_guest": 0.36}, "atoms_within_3.6_Å_of_the_guest_xyz": "O 1.08 0.51 1.56; O -0.87 1.46 -1.24; O -0.13 -2.26 -0.57; O -1.84 0.49 1.51; Hf 2.16 1.92 0.27; Si 2.66 -1.01 -0.92; O -2.54 -1.75 0.04; Si -1.53 -2.98 0.04; O 0.79 3.20 0.72; Hf 2.53 -0.82 2.19; O 2.11 2.05 -1.85; O 1.83 -2.59 1.67; Hf 0.23 2.19 -2.83"}, "cell 3": {"from_its_crystal_eV": 0.9, "film's_bonds_changed": {"broken": {"Hf–O": 3, "Si–O": 1}, "made": {"Hf–O": 1}}, "neighbours_Å": "O 1.88, O 2.17, O 2.17, Si 2.77", "guest's_Bader_charge_e": 1.86, "cell's_moment_μB": 0, "atoms_within_3.6_Å_of_the_guest_xyz": "O 0.04 -1.88 0.08; O 1.05 0.14 -1.89; O 0.44 1.31 1.68; Si -2.31 -0.68 1.38; Si 2.69 0.03 -1.73; O 3.03 0.98 -0.47; Hf -0.31 1.18 -3.07; Si 1.29 1.03 3.07"}}}, "+1": {"mean_from_its_crystal_eV": {"r²SCAN": -0.67, "r²SCAN+rVV10": -0.86, "PBEsol": -0.38}, "mean_from_the_free_atom_eV": {"r²SCAN": -6.34, "r²SCAN+rVV10": -6.82, "PBEsol": -7.17, "HSE06": -6.37, "DD-PBE0": -6.45}, "r²SCAN_lowest_sites": {"cell 1": {"from_its_crystal_eV": -1.21, "charge_correction_in_that_eV": 0.25, "film's_bonds_changed": {"broken": {"Hf–O": 4, "Si–O": 2}, "made": {"Hf–O": 4}}, "neighbours_Å": "O 2.02, O 2.15, O 2.26, O 2.44, Si 2.63, O 2.99", "guest's_Bader_charge_e": 2.08, "cell's_moment_μB": 1.0, "guest's_Hirshfeld_moment_μB": 0.69, "highest_filled_level": {"over_the_film's_valence_edge_eV": 3.91, "share_on_the_guest": 0.61}, "atoms_within_3.6_Å_of_the_guest_xyz": "O -1.29 0.90 1.27; O 0.44 1.89 -0.92; O 1.70 -1.13 -0.98; O 0.12 -2.37 0.57; Si 1.55 -0.03 2.13; O -2.72 -1.13 -0.48; O -0.25 -0.52 -3.05; Si -1.42 2.35 1.95; O 2.53 -1.41 1.77; Si 0.08 3.38 -0.45; Si 2.91 -0.42 -1.82; O -2.48 0.61 -2.39; Hf 2.15 -2.76 0.24"}, "cell 2": {"from_its_crystal_eV": -0.34, "charge_correction_in_that_eV": 0.25, "film's_bonds_changed": {"broken": {"Si–O": 1}, "made": {"Hf–O": 1}}, "neighbours_Å": "O 1.96, O 2.08, O 2.27, O 2.33, O 2.75, Si 3.09", "guest's_Bader_charge_e": 2.19, "cell's_moment_μB": 1.0, "guest's_Hirshfeld_moment_μB": 0.53, "highest_filled_level": {"over_the_film's_valence_edge_eV": 2.47, "share_on_the_guest": 0.46}, "lowest_empty_level": {"over_the_film's_valence_edge_eV": 3.94, "share_on_the_guest": 0.33}, "atoms_within_3.6_Å_of_the_guest_xyz": "O 1.15 0.64 1.45; O -0.68 1.53 -1.23; O 0.03 -2.20 -0.57; O -1.70 0.56 1.48; O -2.29 -1.53 -0.05; Si 2.78 -0.93 -0.98; Hf 2.25 2.13 0.28; Si -1.41 -2.88 0.01; Hf 2.64 -0.71 2.14; O 2.11 2.14 -1.78; O 1.94 -2.48 1.62; Si -1.55 1.39 2.91"}, "cell 3": {"from_its_crystal_eV": -0.45, "charge_correction_in_that_eV": 0.24, "film's_bonds_changed": {"broken": {"Hf–O": 1, "Si–O": 1}, "made": {"Hf–O": 1}}, "neighbours_Å": "O 1.87, O 2.15, O 2.22, Si 2.78", "guest's_Bader_charge_e": 1.96, "cell's_moment_μB": 1.0, "guest's_Hirshfeld_moment_μB": 0.64, "highest_filled_level": {"over_the_film's_valence_edge_eV": 2.74, "share_on_the_guest": 0.57}, "atoms_within_3.6_Å_of_the_guest_xyz": "O 0.02 -1.86 0.18; O 0.32 1.38 1.61; O 0.89 0.16 -2.03; Si -2.41 -0.63 1.22; O 2.81 1.00 -0.54; Si 2.53 0.04 -1.82; Si 1.21 1.09 2.97; O 2.91 -1.48 -1.46"}}}, "+2": {"mean_from_its_crystal_eV": {"r²SCAN": -1.95, "r²SCAN+rVV10": -2.15, "PBEsol": -1.6}, "mean_from_the_free_atom_eV": {"r²SCAN": -7.62, "r²SCAN+rVV10": -8.11, "PBEsol": -8.39, "HSE06": -7.9, "DD-PBE0": -8.12}, "r²SCAN_lowest_sites": {"cell 1": {"from_its_crystal_eV": -2.93, "charge_correction_in_that_eV": 0.82, "film's_bonds_changed": {"broken": {"Hf–O": 4, "Si–O": 2}, "made": {"Hf–O": 4}}, "neighbours_Å": "O 1.98, O 1.99, O 2.27, O 2.28, Si 2.71, O 2.77", "guest's_Bader_charge_e": 2.44, "cell's_moment_μB": 0, "highest_filled_level": {"over_the_film's_valence_edge_eV": 0.65, "share_on_the_guest": 0.25}, "lowest_empty_level": {"over_the_film's_valence_edge_eV": 4.09, "share_on_the_guest": 0.48}, "atoms_within_3.6_Å_of_the_guest_xyz": "O -1.13 0.88 1.37; O 0.47 1.80 -0.71; O 1.77 -1.02 -0.97; O 0.23 -2.17 0.67; Si 1.69 0.07 2.12; O -2.54 -1.01 -0.46; O -0.15 -0.50 -3.03; Si -1.32 2.36 2.03; Si 0.17 3.37 -0.37; O -2.36 0.71 -2.38; O 2.78 -1.19 1.69; Si 2.99 -0.32 -1.84; Hf 2.33 -2.64 0.23; Si -0.85 -3.16 1.44"}, "cell 2": {"from_its_crystal_eV": -1.33, "charge_correction_in_that_eV": 0.65, "film's_bonds_changed": {"broken": {"Hf–O": 6}, "made": {"Hf–O": 3}}, "neighbours_Å": "O 2.25, O 2.31, O 2.32, O 2.34, O 2.59, O 2.63, O 2.81", "guest's_Bader_charge_e": 1.77, "cell's_moment_μB": 2.0, "guest's_Hirshfeld_moment_μB": 1.41, "highest_filled_level": {"over_the_film's_valence_edge_eV": 3.49, "share_on_the_guest": 0.63}, "atoms_within_3.6_Å_of_the_guest_xyz": "O -1.51 -1.48 -0.75; O -1.71 1.23 -0.97; O -0.04 -1.82 1.43; O 1.18 -1.77 -0.98; O 2.19 1.17 0.73; O -1.48 1.15 1.85; O 1.05 2.37 -1.10; Hf -0.31 -3.06 -0.12; Hf -2.95 -0.41 -1.48; Si 2.07 1.14 2.36; Si 2.55 2.19 -0.51; O 1.90 -0.32 2.89"}, "cell 3": {"from_its_crystal_eV": -1.58, "charge_correction_in_that_eV": 0.9, "film's_bonds_changed": {"broken": {"Hf–O": 1}, "made": {"Hf–O": 2}}, "neighbours_Å": "O 2.07, O 2.16, O 2.20, O 2.27, O 2.38, O 2.51, O 2.80", "guest's_Bader_charge_e": 2.08, "cell's_moment_μB": 0, "highest_filled_level": {"over_the_film's_valence_edge_eV": 2.41, "share_on_the_guest": 0.31}, "atoms_within_3.6_Å_of_the_guest_xyz": "O 0.82 -1.79 -0.62; O -1.94 -0.94 -0.11; O -0.87 1.54 -1.32; O 0.70 2.00 0.80; O 0.04 -1.42 1.91; O 1.60 0.60 -1.84; O 2.47 0.24 1.30; Hf -1.09 -2.19 -1.68; Hf -0.39 0.53 -2.95; Si 2.30 1.88 1.20; Hf 2.30 -1.32 -1.97; Hf -0.41 3.35 -0.34; Si -3.43 -0.41 0.32; Si 1.12 -2.67 1.99"}}}, "+3": {"mean_from_its_crystal_eV": {"r²SCAN": -2.28, "r²SCAN+rVV10": -2.48, "PBEsol": -1.8}, "mean_from_the_free_atom_eV": {"r²SCAN": -7.95, "r²SCAN+rVV10": -8.44, "PBEsol": -8.59, "HSE06": -8.53, "DD-PBE0": -8.93}, "r²SCAN_lowest_sites": {"cell 1": {"from_its_crystal_eV": -2.33, "charge_correction_in_that_eV": 1.53, "film's_bonds_changed": {"broken": {"Hf–O": 16}, "made": {"Hf–O": 17}}, "neighbours_Å": "O 2.01, O 2.12, O 2.24, O 2.29, O 2.36, O 2.71", "guest's_Bader_charge_e": 2.22, "cell's_moment_μB": 1.0, "guest's_Hirshfeld_moment_μB": 0.78, "highest_filled_level": {"over_the_film's_valence_edge_eV": 2.67, "share_on_the_guest": 0.7}, "atoms_within_3.6_Å_of_the_guest_xyz": "O -0.73 1.75 -0.66; O 1.64 0.50 -1.25; O 0.87 -0.88 1.87; O 1.37 -1.78 -0.44; O -0.88 0.95 1.97; O -1.26 -0.40 -2.37; Si 0.27 0.19 2.95; Si 2.77 -0.68 -0.86; O -0.71 -2.95 1.17; Si -0.93 3.27 -0.22; O 3.42 -0.29 0.63; Hf 1.28 -2.99 1.30"}, "cell 2": {"from_its_crystal_eV": -2.4, "charge_correction_in_that_eV": 1.46, "film's_bonds_changed": {"broken": {"Hf–O": 6}, "made": {"Hf–O": 3}}, "neighbours_Å": "O 2.08, O 2.18, O 2.28, O 2.46, O 2.47, O 2.47, O 2.70", "guest's_Bader_charge_e": 2.25, "cell's_moment_μB": 1.0, "guest's_Hirshfeld_moment_μB": 0.76, "highest_filled_level": {"over_the_film's_valence_edge_eV": 2.44, "share_on_the_guest": 0.68}, "lowest_empty_level": {"over_the_film's_valence_edge_eV": 3.61, "share_on_the_guest": 0.6}, "atoms_within_3.6_Å_of_the_guest_xyz": "O -1.40 -1.16 -1.02; O -0.28 -1.79 1.22; O 1.17 -1.59 -1.14; O -1.59 1.42 -1.23; O 1.40 -0.09 2.02; O -1.40 1.29 1.58; O 2.22 1.49 0.36; Hf -0.36 -2.99 -0.39; Si 2.08 1.36 1.97; O 1.13 2.67 -1.50; Hf -2.90 -0.16 -1.78; Hf 0.54 -1.65 3.08; Si -0.74 2.60 2.37; Si 1.15 -2.12 -2.67"}, "cell 3": {"from_its_crystal_eV": -2.1, "charge_correction_in_that_eV": 1.87, "film's_bonds_changed": {"broken": {"Hf–O": 2}, "made": {"Hf–O": 2}}, "neighbours_Å": "O 2.12, O 2.17, O 2.18, O 2.19, O 2.25, O 2.56", "guest's_Bader_charge_e": 2.26, "cell's_moment_μB": 1.0, "guest's_Hirshfeld_moment_μB": 0.7, "highest_filled_level": {"over_the_film's_valence_edge_eV": 2.34, "share_on_the_guest": 0.63}, "lowest_empty_level": {"over_the_film's_valence_edge_eV": 3.43, "share_on_the_guest": 0.56}, "atoms_within_3.6_Å_of_the_guest_xyz": "O 0.49 -1.38 -1.54; O -0.50 1.26 -1.69; O 0.03 -1.57 1.52; O 0.75 1.99 0.50; O -1.94 -1.04 -0.48; O 2.37 0.12 0.96; Si 2.37 1.79 0.81; Hf -0.33 3.19 -0.82; Hf -1.25 -2.43 -1.90; O 1.99 0.47 -2.63; Hf 0.02 0.31 -3.40; Si 1.08 -2.83 1.67; Si -3.47 -0.52 -0.24; Si 3.34 -1.19 0.62"}}}, "+4": {"mean_from_its_crystal_eV": {"r²SCAN": -2.56, "r²SCAN+rVV10": -2.76, "PBEsol": -2.28}, "mean_from_the_free_atom_eV": {"r²SCAN": -8.23, "r²SCAN+rVV10": -8.72, "PBEsol": -9.07, "HSE06": -8.99, "DD-PBE0": -9.42}, "r²SCAN_lowest_sites": {"cell 1": {"charge_correction_in_that_eV": 2.8, "film's_bonds_changed": {"broken": {"Hf–O": 16}, "made": {"Hf–O": 17}}, "neighbours_Å": "O 1.96, O 2.00, O 2.13, O 2.26, O 2.42, O 2.49", "guest's_Bader_charge_e": 2.71, "cell's_moment_μB": 0, "lowest_empty_level": {"over_the_film's_valence_edge_eV": 2.63, "share_on_the_guest": 0.67}, "atoms_within_3.6_Å_of_the_guest_xyz": "O -0.61 1.79 -0.51; O 1.63 0.58 -0.99; O 0.94 -0.68 1.79; O 1.40 -1.73 -0.41; O -0.82 1.03 2.03; O -1.20 -0.37 -2.15; Si 2.82 -0.62 -0.74; Si 0.35 0.30 2.98; O -0.64 -2.73 1.23; Si -0.84 3.34 -0.12; Hf 1.37 -2.94 1.36; O 3.50 -0.23 0.72; Si -2.38 0.76 -2.57"}, "cell 2": {"from_its_crystal_eV": -2.78, "charge_correction_in_that_eV": 2.38, "film's_bonds_changed": {"broken": {"Hf–O": 5}, "made": {"Hf–O": 3}}, "neighbours_Å": "O 1.97, O 1.98, O 2.26, O 2.27, O 2.28, O 2.30, O 2.51", "guest's_Bader_charge_e": 2.72, "cell's_moment_μB": 0, "lowest_empty_level": {"over_the_film's_valence_edge_eV": 2.91, "share_on_the_guest": 0.59}, "atoms_within_3.6_Å_of_the_guest_xyz": "O 1.81 -0.18 0.76; O -0.05 -1.90 -0.55; O -0.02 2.07 0.91; O -0.18 -0.91 2.08; O -2.07 0.86 0.45; O -0.97 0.85 -1.90; O 1.15 -0.23 -2.22; Si -1.52 1.87 1.63; Si -0.31 -0.20 -2.97; Hf 1.74 -1.77 2.12; Si -1.29 -0.50 3.22; O -1.46 1.10 3.05; Hf -2.84 1.55 -1.51; Si -0.07 -3.39 -1.16"}, "cell 3": {"from_its_crystal_eV": -2.33, "charge_correction_in_that_eV": 3.14, "film's_bonds_changed": {"broken": {"Hf–O": 3}, "made": {"Hf–O": 3}}, "neighbours_Å": "O 1.92, O 2.11, O 2.15, O 2.15, O 2.18, O 2.61", "guest's_Bader_charge_e": 2.7, "cell's_moment_μB": 0, "lowest_empty_level": {"over_the_film's_valence_edge_eV": 2.75, "share_on_the_guest": 0.63}, "atoms_within_3.6_Å_of_the_guest_xyz": "O 0.72 -1.28 -1.24; O -1.77 -1.00 -0.55; O -0.37 1.29 -1.68; O 0.13 -1.45 1.59; O 0.77 1.97 0.55; O 2.45 0.15 0.87; Si 2.41 1.81 0.79; Hf -0.98 -2.37 -2.08; Si -3.32 -0.48 -0.28; O -3.19 0.91 0.53; Hf -0.13 3.30 -0.87; Si 1.16 -2.75 1.68; Hf 0.17 0.41 -3.42; O 2.13 0.47 -2.72; O -1.11 0.56 3.34"}}}}, "doubts": ["Some of these results are doubtful; see the notes after them."], "notes_on_the_results": {"doubts": ["At charge 0 in cell 1, in r²SCAN, r²SCAN+rVV10, PBEsol, HSE06 and DD-PBE0, an electron lies in the film, away from the guest.", "At charge 0 in cell 1, the state in r²SCAN, r²SCAN+rVV10, PBEsol, HSE06 and DD-PBE0 has a moment of about 0 μB, but the structure was found with 2.", "At charge +2, the cells' sites rank quite differently in PBEsol than in r²SCAN, so the mean there is probably too high, and its levels unsure."]}, "run_times": ["the guest's starting places, by geometry alone, 3 runs: 5 to 7 s each on 4 vCPUs (AMD EPYC 9755).", "relaxations with a learned potential, and not DFT, 30 runs (109 atoms): 7 to 23 s each on one shared H100.", "relaxations at each charge, in r²SCAN at the searches' cutoff, in our DFT code, 3 runs (109 atoms): 211 to 212 s each on one H100.", "relaxations at each charge, in r²SCAN at the searches' cutoff, in our DFT code, 18 runs (109 atoms): 318 to 2,377 s each on 4 vCPUs (AMD EPYC 9755).", "relaxations of the film with the guest taken out, in r²SCAN at the searches' cutoff, in our DFT code, 6 runs (108 atoms): 290 to 1,295 s each on 4 vCPUs (AMD EPYC 9755).", "single points in r²SCAN, with the search for lower states, in our DFT code, 6 runs (108 atoms): 88 to 533 s each on 8 vCPUs (AMD EPYC 9755).", "single points in r²SCAN, then r²SCAN+rVV10, then PBEsol, with the search for lower states, in our DFT code, 18 runs (108 to 109 atoms): 152 to 951 s each on 8 vCPUs (AMD EPYC, AMD EPYC 9755).", "single points in HSE06, then DD-PBE0, with the search for lower states, in our DFT code, 3 runs (108 atoms): 18 to 23 s each on one H200.", "single points in HSE06, then DD-PBE0, with the search for lower states, in our DFT code, 15 runs (109 atoms): 18 to 68 s each on one H100.", "the free atom in r²SCAN, in our DFT code (1 atoms): 1,480 s on 8 vCPUs (AMD EPYC 9755).", "the free atom in r²SCAN+rVV10, in our DFT code (1 atoms): 1,393 s on 8 vCPUs (AMD EPYC 9755).", "the free atom in PBEsol, in our DFT code (1 atoms): 1,204 s on 8 vCPUs (AMD EPYC 9755).", "the free atom in HSE06, in our DFT code (1 atoms): 2,988 s on 8 vCPUs (AMD EPYC 9755).", "the free atom in DD-PBE0, in our DFT code (1 atoms): 995 s on 8 vCPUs (AMD EPYC 9755).", "the guest's own crystal, relaxed in r²SCAN, in our DFT code (2 atoms): 22 s on 8 vCPUs (AMD EPYC 9755).", "the guest's own crystal, relaxed in r²SCAN+rVV10, in our DFT code (2 atoms): 23 s on 8 vCPUs (AMD EPYC 9755).", "the guest's own crystal, relaxed in PBEsol, in our DFT code (2 atoms): 19 s on 8 vCPUs (AMD EPYC 9755)."]}